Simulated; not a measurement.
{"formula": "GaCrNbO6", "space_group": "P4_2nm", "property": "effective masses", "method": {"name": "r²SCAN+U without spin–orbit coupling or phonons, as the bare bands' conductivity masses, averaged over each edge's carriers at 300 K", "program": "The DFT code and BoltzTraP2 26.3.1"}, "notes": ["A carrier's mass is the harmonic mean over directions.", "The distance to the next band is the least at one k-point, among the states within 0.1 eV of the edge.", "A density-of-states mass is that of one band with both spins which would hold as many carriers.", "The moments are held in their order, which a real crystal may have lost at 300 K. Another order, even of nearly the same energy, can halve or double a heavy mass.", "These masses can depend strongly on the U, and with the same U two codes differed by a quarter in one of our tests. Real carriers in such a crystal may hop as small polarons, which are left out.", "The remaining notes are on the crystal's structure and ground state.", "r²SCAN+U can choose the wrong magnetic order, or give one to a crystal that really has none."], "caution": "Some of these results are doubtful; see the notes after them.", "structure": {"cell": {"a": 4.561, "c": 8.978}, "sites": [["Ga", "2a", 0, 0, 0], ["Cr", "2a", 0, 0, 0.3317], ["Nb", "2a", 0, 0, 0.6619], ["O", "4c", 0.1935, 0.1935, 0.1713], ["O", "4c", 0.1969, 0.1969, 0.4977], ["O", "4c", 0.2065, 0.2065, 0.8326]], "relaxed_in": "r²SCAN+U (U = 1 eV on Cr)", "starting_structure": "a calculated one from the Alexandria database"}, "values": {"electron_mass_mₑ": 6.6, "electron_masses_by_direction_mₑ": {"in the ab plane": 6.2, "along c": 7.6}, "electron_density_of_states_mass_mₑ": 4.7, "effective_density_of_conduction_states_at_300_K_per_cm3": 2.6e+20, "conduction_bottom_at": "Γ", "distance_to_the_next_conduction_band_of_its_spin_eV": 0.0, "distance_to_the_conduction_bottom_of_the_other_spin_eV": 1.66, "hole_mass_mₑ": 2.8, "hole_masses_by_direction_mₑ": {"in the ab plane": 2.3, "along c": 4.7}, "hole_density_of_states_mass_mₑ": 2.3, "effective_density_of_valence_states_at_300_K_per_cm3": 8.9e+19, "valence_top_at": "Z", "distance_to_the_next_valence_band_of_its_spin_eV": 0.0, "distance_to_the_valence_top_of_the_other_spin_eV": 0.25}, "ground_state": {"method": "r²SCAN+U", "program": "dft", "energy_above_hull_meV_per_atom": 67, "magnetic_order": "ferromagnetic"}, "notes_on_the_results": {"notes": ["Two bands of one spin meet at the valence top, to within 5 meV.", "HSE06 puts the valence top at Γ, so the holes' masses may differ from these.", "The gap of these bands, 0.47 eV, is well under HSE06's, 1.78, but HSE06 can overstate the gaps of such compounds, so either may be the nearer.", "The real crystal may be a metal, without these band edges.", "The remaining notes are on the crystal's structure and ground state.", "In our tests on oxides of tetravalent or pentavalent Cr, so narrow a gap in r²SCAN with a U was typically a quarter of HSE06's. So it may be several times too narrow, though the only one that we could set against measurement was too wide."], "on_the_method": {"known_error": "We have no test on magnets or on bands as narrow as its electrons', whose masses depend strongly on the functional and the U, and whose real carriers often hop as small polarons."}}, "run_times": {"this_property": ["r²SCAN+U single point with band energies, 6 runs (18 atoms, 256 k-points, spin-polarised): from 15 s (bands at 1 k-point) to 80 s (bands at 320 k-points) on 16 vCPUs (AMD EPYC), summing to 4.2 min.", "BoltzTraP2, band interpolation and Boltzmann transport (18 atoms, 7 bands, 252 irreducible k-points): 8 s on 4 vCPUs (AMD EPYC).", "Together these used 68 vCPU-minutes."]}}